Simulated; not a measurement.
{"formula": "Y2AgGe2", "space_group": "C2/m", "property": "orbital make-up of the electronic states", "method": {"name": "r²SCAN, with Löwdin's projections of the states", "program": "our DFT code", "known_error": "In our tests on 61 crystals, our DFT code and VASP agreed within 0.05 eV on a centre and 1 point on a share nine times in ten, but another choice of orbitals often changes a share by 10 to 60% of itself, and typically moves a centre by 0.1 eV, or by 0.3 for an early metal's d and 0.7 for a metal's p."}, "notes": ["Our DFT code projects the states on free atoms' orbitals, made orthogonal by Löwdin's method, and our own script averages over energy, so counts and shares are approximate.", "A shell's centre is the mean energy of the middle 80% of its filled states, over all its element's atoms, and its marks are the means around their 10% and 90% points. Its count includes its share of the bonds, so a formally empty shell has one too.", "Energies are from the Fermi level, and states are counted down to −12 eV, or −17 for Y 4d, Ge 4s and Ge 4p. A shell may have gaps between its marks, so its centre is a mean and needn't be a level. Weight in a distant band can pull a mark far out, and the centre too.", "Densities of states are of both spins, and are converged to about 5%, except beside narrow peaks and in dips. Those at the Fermi level are averaged over about 0.1 eV, so beside a steep edge they take in its tail.", "The rest of the states lies in shells that aren't named, such as most elements' outer s, or in no orbital, as between the atoms. Most metals' empty p shells aren't projected on, so their neighbours' counts and shares take in part of that weight.", "The d shell of Y is wide enough to take in part of the neighbours' states, so its weight in the filled states and at the Fermi level can be too high."], "caution": "The crystal's structure or ground state is in some doubt; see the notes after the results.", "values": {"filled_shells": {"Y 4d": {"electrons_per_atom": 2.1, "centre_eV": -2.29, "lower_mark_eV": -7.4, "upper_mark_eV": -0.3}, "Ag 4d": {"electrons_per_atom": 9.7, "centre_eV": -5.63, "lower_mark_eV": -6.2, "upper_mark_eV": -4.5}, "Ge 4s": {"electrons_per_atom": 1.4, "centre_eV": -8.99, "lower_mark_eV": -10.6, "upper_mark_eV": -4.8}, "Ge 4p": {"electrons_per_atom": 3.2, "centre_eV": -2.89, "lower_mark_eV": -6.2, "upper_mark_eV": -1.1}}, "states_at_the_fermi_level_per_eV_per_atom": 0.43, "mean_states_per_eV_per_atom_in_ranges_from_the_fermi_level": {"−1.5 to 0 eV": 0.41, "−0.3 to 0 eV": 0.38, "0 to 0.3 eV": 0.44, "0 to 1.5 eV": 0.43}, "shares_at_the_fermi_level_percent": {"Y 4d": 67, "Ge 4p": 19, "Ag 4d": 3, "Ge 4s": 2, "the rest": 9}, "states_at_the_fermi_level_per_eV_per_atom_of_its_element": {"Y 4d": 0.72, "Ag 4d": 0.064, "Ge 4s": 0.021, "Ge 4p": 0.2}}, "structure": {"cell": {"a": 10.98, "b": 4.313, "c": 10.334, "beta": 117.99}, "sites": [["Y", "4i", 0.0014, 0, 0.179], ["Y", "4i", 0.1875, 0, 0.6015], ["Ag", "4i", 0.2809, 0, 0.1398], ["Ge", "4i", 0.3692, 0, 0.9263], ["Ge", "4i", 0.4737, 0, 0.611]], "relaxed_in": "r²SCAN", "starting_structure": "a calculated one from the Alexandria database"}, "ground_state": {"method": "r²SCAN", "program": "our DFT code", "energy_above_hull_meV_per_atom": 69, "magnetic_order": "ferromagnetic", "kind_of_order_is_decided_in_this_method": false}, "notes_on_the_results": {"notes": ["Within 1.5 eV of the Fermi level the density of states, per eV and atom and averaged over about 0.1 eV, is highest (0.54) at +0.35 eV. Within 1.5 eV of the Fermi level it is lowest (0.30) at +1.40 eV.", "The remaining notes are on the crystal's structure and ground state.", "The magnetic order is undecided, since a rougher run with opposed spins, which are slight within the atomic spheres, ended near or below parallel spins and wasn't followed up. DFT often gives a metal weak moments that the real one lacks, so this one's may not be real."]}, "run_times": {"this_property": ["Our DFT code, r²SCAN single point with density of states (10 atoms, 9×9×9 k-mesh, 17×17×17 k-mesh for the density of states, spin-polarised): 10 min on 16 vCPUs (Intel Xeon)."]}}